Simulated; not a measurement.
{"formula": "InGa2SnS6", "space_group": "C2/c", "property": "orbital make-up of the electronic states", "method": {"name": "r²SCAN, with Löwdin's projections of the states", "program": "our DFT code", "known_error": "In our tests on 61 crystals, our DFT code and VASP agreed within 0.05 eV on a centre and 1 point on a share nine times in ten, but another choice of orbitals often changes a share by 10 to 60% of itself, and typically moves a centre by 0.1 eV, or by 0.3 for an early metal's d and 0.7 for a metal's p."}, "notes": ["Our DFT code projects the states on free atoms' orbitals, made orthogonal by Löwdin's method, and our own script averages over energy, so counts and shares are approximate.", "A shell's centre is the mean energy of the middle 80% of its filled states, over all its element's atoms, and its marks are the means around their 10% and 90% points. Its count includes its share of the bonds, so a formally empty shell has one too.", "Energies are from the Fermi level, and states are counted down to −17 eV. A shell may have gaps between its marks, so its centre is a mean and needn't be a level. Weight in a distant band can pull a mark far out, and the centre too.", "Densities of states are of both spins, and are converged to about 5%, except beside narrow peaks and in dips. Those at the Fermi level are averaged over about 0.1 eV, so beside a steep edge they take in its tail.", "The rest of the states lies in shells that aren't named, such as most elements' outer s, or in no orbital, as between the atoms.", "These states are calculated without spin–orbit coupling, which would split In 5p and Sn 5p."], "structure": {"cell": {"a": 12.229, "b": 11.54, "c": 6.473, "beta": 101.7}, "sites": [["In", "4e", 0, 0.2222, 0.25], ["Ga", "8f", 0.187, 0.0884, 0.7975], ["Sn", "4e", 0, 0.6, 0.25], ["S", "8f", 0.1199, 0.406, 0.1413], ["S", "8f", 0.13, 0.2512, 0.6126], ["S", "8f", 0.1344, 0.0774, 0.1156]], "relaxed_in": "r²SCAN", "starting_structure": "a calculated one from the Alexandria database"}, "values": {"filled_shells": {"In 5s": {"electrons_per_atom": 0.9, "centre_eV": -7.3, "lower_mark_eV": -13.7, "upper_mark_eV": -4.2}, "In 5p": {"electrons_per_atom": 1.5, "centre_eV": null, "lower_mark_eV": null, "upper_mark_eV": -3.1}, "Ga 4s": {"electrons_per_atom": 0.9, "centre_eV": -8.96, "lower_mark_eV": -14.5, "upper_mark_eV": -5.4}, "Ga 4p": {"electrons_per_atom": 1.7, "centre_eV": null, "lower_mark_eV": null, "upper_mark_eV": -3.0}, "Sn 5s": {"electrons_per_atom": 1.5, "centre_eV": -6.75, "lower_mark_eV": -11.8, "upper_mark_eV": -0.2}, "Sn 5p": {"electrons_per_atom": 1.8, "centre_eV": null, "lower_mark_eV": null, "upper_mark_eV": -3.0}, "S 3p": {"electrons_per_atom": 4.6, "centre_eV": -3.63, "lower_mark_eV": -6.8, "upper_mark_eV": -1.8}}, "states_at_the_fermi_level_per_eV_per_atom": 0.22, "mean_states_per_eV_per_atom_in_ranges_from_the_fermi_level": {"−1.5 to 0 eV": 0.11, "−0.3 to 0 eV": 0.27, "0 to 0.3 eV": 0.23, "0 to 1.5 eV": 0.15}, "shares_at_the_fermi_level_percent": {"S 3p": 53, "Sn 5s": 31, "Ga 4p": 5, "Sn 5p": 2, "Ga 4s": 1, "In 5s": 1, "the rest": 7}, "states_at_the_fermi_level_per_eV_per_atom_of_its_element": {"In 5s": 0.021, "In 5p": 0.01, "Ga 4s": 0.012, "Ga 4p": 0.056, "Sn 5s": 0.67, "Sn 5p": 0.042, "S 3p": 0.19}}, "ground_state": {"method": "r²SCAN", "program": "our DFT code", "energy_above_hull_meV_per_atom": 86, "magnetic_order": "none"}, "notes_on_the_results": {"notes": ["Part of In 5p lies far down, among the s bands, which pull its lower mark down to −14.2 eV, and can pull its centre too, which comes out at −7.27 eV, so neither is given as a value.", "Part of Ga 4p lies far down, among the s bands, which pull its lower mark down to −13.9 eV, and can pull its centre too, which comes out at −7.21 eV, so neither is given as a value.", "Part of Sn 5p lies far down, among the s bands, which pull its lower mark down to −13.9 eV, and can pull its centre too, which comes out at −6.06 eV, so neither is given as a value.", "Within 1.5 eV of the Fermi level the density of states, per eV and atom and averaged over about 0.1 eV, is highest (0.54) at the lower end of that range. Unaveraged, it is under 0.002, as in a gap or a very light band, from about −1.32 to −0.72 eV."]}, "run_times": {"this_property": ["Our DFT code, r²SCAN single point with density of states (20 atoms, 150 k-points, 704-point k-mesh for the density of states): 76 s on 16 vCPUs (AMD EPYC)."]}}